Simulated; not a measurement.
{"material": "amorphous Sb₃₉Ge₂₂Te₃₉", "family": "selector and phase-change alloys", "design": {"base": "Sb", "second": "Ge", "second_percent": 22, "third": "Te", "third_percent": 39, "fourth": null, "fourth_percent": 0}, "nominal_atomic_percent": {"Ge": 22.0, "Sb": 39.0, "Te": 39.0}, "method": "A learned potential (a NEP) cooled 6 melts of about 100 atoms (starting temperature 1200 K) at 0.7 to 6.3 K/ps, under 0.3 GPa, and another, PET-MAD, annealed them. r²SCAN+rVV10 then relaxed each glass's atoms and volume at 0 K. The melts were cooled under a load, which was chosen to bring six trial glasses near their measured densities. So fast a quench leaves more disorder than a real glass has, and the composition may really crystallise or unmix. The cells were relaxed in r²SCAN+rVV10 at one k-point, without spin, first by VASP and then more tightly by our DFT code, which moved a cell's atoms by up to 1.09 Å. The density, the neighbours, the spectrum and HSE06's levels are our DFT code's, of the cells as it left them. The moduli, the formation energy and any dielectric constant are VASP's, of the cells as VASP had left them. A cell counts as relaxed if no force is over 0.15 eV/Å. A learned potential proposes how the ions follow a strain or a field, and directions in which it slides are pinned. That can leave one cell's modulus a fifth too high. The moduli are Voigt's averages, an upper bound. Neighbours are counted within 0.4 Å of the sum of their covalent radii but not across four-membered rings, and their means are over the atoms. The mean bond length averages each kind of bond's median. The formation energy is from the elements' crystals and molecules, whose runs had their own cutoff and k-meshes, with no correction. The electrons' responses are plain r²SCAN's. The spectrum is our DFT code's, of independent electrons on a 2×2×2 mesh, with the empty bands raised by HSE06's shift. Tauc's line is fitted where α is 100,000 to 400,000 per cm. The index is at 1550 nm, from that spectrum alone. The index leaves out the defects' absorption, below the Tauc gap or under 0.25 eV in r²SCAN. A nearly gapless cell's index can be a fifth from the others'. In plain r²SCAN the mean gap of the cells is 0.39 eV at Γ, but 0.19 eV on the spectrum's mesh, so a gap at Γ can overstate a cell's band gap.", "check_against_measurements": {"summary": "Against measurements on chalcogenide films and glasses, this method's mean error, and its root-mean-square error in a change, were: density 3% low and 4% (32 cases, and 1 with no value); Young's modulus 14% low and 20% (32 cases); index 7% high and 11% (18 cases); dielectric constant κ 4% high and 24% (8 cases, and 2 with no value); Tauc gap 22% low and 29% (27 cases). Over amorphous materials of all sorts, they were 1% high and 2% for 50 bond lengths, and 1% high and 13% for 53 coordination numbers. Between like materials the Tauc gap did no better than predicting no change. There were too few cases to judge dielectric constant κ. No formation energy or thermal conductivity was compared. The check didn't have our DFT code's relaxation, spectra and levels, so the errors with those are untested.", "properties": {"density": {"bar": "met", "least_change_taken_as_resolved": "10%"}, "Young's modulus": {"bar": "missed, with an error in a change of 20%, against a bar of 13% and 44% for predicting no change", "least_change_taken_as_resolved": "22%"}, "refractive index": {"bar": "missed, with an error in a change of 11%, against a bar of 3.5% and 22% for predicting no change", "least_change_taken_as_resolved": "13%"}, "mean bond length": {"bar": "missed, with an error in a change of 2.7% among films, against a bar of 2% and 22% for predicting no change", "least_change_taken_as_resolved": "4%"}, "mean coordination number": {"bar": "missed, with an error in a change of 13% (15% among films), against a bar of 10% and 69% for predicting no change", "least_change_taken_as_resolved": "17%"}}, "failed": {"Tauc gap, between like materials": "an error in a change of 29%, against a bar of 9% and 24% for predicting no change"}}, "density_g_per_cm3": {"mean": 5.832, "standard_error": 0.039, "cells": 6}, "youngs_modulus_gpa": null, "refractive_index": {"mean": 5.308, "standard_error": 0.172, "cells": 6}, "tauc_gap_ev": {"mean": 0.396, "standard_error": 0.06, "cells": 6}, "mean_coordination": {"mean": 2.96, "standard_error": 0.018, "cells": 6}, "mean_bond_length_angstrom": {"mean": 2.788, "standard_error": 0.008, "cells": 6}, "formation_energy_ev_per_atom": {"mean": 0.071, "standard_error": 0.002, "cells": 6}, "reuss_lower_bound_on_youngs_modulus_gpa": null, "neighbours": {"Ge": {"Ge": {"number": 0.742, "median_distance_angstrom": 2.507}, "Sb": {"number": 0.977, "median_distance_angstrom": 2.709}, "Te": {"number": 1.939, "median_distance_angstrom": 2.703}}, "Sb": {"Ge": {"number": 0.551, "median_distance_angstrom": 2.709}, "Sb": {"number": 1.436, "median_distance_angstrom": 2.908}, "Te": {"number": 1.214, "median_distance_angstrom": 2.878}}, "Te": {"Ge": {"number": 1.094, "median_distance_angstrom": 2.703}, "Sb": {"number": 1.214, "median_distance_angstrom": 2.878}}}, "spectrum": {"note": "Near and below the gap it includes the defect states that so fast a quench leaves. There one cell's transition can dominate, and so coarse a mesh can exaggerate it. Points that those lowest transitions dominate are left out.", "photon_energy_ev": [0.9, 1.4, 1.9, 2.4, 2.9, 3.4], "epsilon_2": [12.592, 18.406, 22.084, 22.236, 20.755, 17.701]}, "each_cells_hse06_gap_between_levels_at_gamma_ev": [0.516, 0.712, 0.736, 0.434, 0.444, 0.556], "hse06_shift_of_the_spectrum_ev": 0.22, "each_cells_refractive_index": [6.084, 5.362, 5.26, 4.999, 5.187, 4.923], "notes_on_the_results": {"why_null": "Values of youngs_modulus_gpa and reuss_lower_bound_on_youngs_modulus_gpa that aren't known to be sound are left out.", "remarks": ["3 of the 6 melts showed Bragg peaks at first, and ended amorphous only when cooled again, faster.", "Cell 1 gave no response to a field. As VASP had left it, its Born charges missed their sum rule by over 0.1 e an atom, as a stalled run's can, and it is left out.", "Cell 2 gave no response to a field. As VASP had left it, its gap in r²SCAN is under 0.25 eV on the spectrum's finer mesh, which is too narrow for a finite field, and its response is left out.", "Cell 3 gave no response to a field. As VASP had left it, its gap in r²SCAN is under 0.25 eV, which is too narrow for a finite field.", "Cell 4 gave no response to a field. As VASP had left it, its gap in r²SCAN is under 0.25 eV, which is too narrow for a finite field.", "HSE06's highest filled and lowest empty levels at Γ may be a defect's.", "HSE06's shift is how much further apart it puts the six levels on each side of the gap, on average, than r²SCAN does.", "Tauc's line is fitted to the cells' mean r²SCAN spectrum of independent electrons, raised by HSE06's shift, where α is 100,000 to 400,000 cm⁻¹.", "The cells that have a spectrum have a mean density of 5.832 g/cm³.", "These cells' mean spectrum absorbs at the index's wavelength (α is about 80,000 cm⁻¹), so that figure is the real part."]}, "run_times": ["melt and quench on a learned NEP in LAMMPS, and an anneal on PET-MAD-S 1.6, 6 runs (98 to 102 atoms): 1,217 to 1,682 s each on 4 vCPUs (AMD EPYC).", "r²SCAN+rVV10 relaxation in our DFT code, 6 runs (98 to 102 atoms): 62 to 349 s each on 8 vCPUs (AMD EPYC, Intel Xeon).", "r²SCAN optical spectrum and HSE06 levels in our DFT code, 6 runs (98 to 102 atoms): 112 to 158 s each on 16 vCPUs (AMD EPYC)."]}